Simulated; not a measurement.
{"formula": "Ba2CaWO6", "space_group": "C2/m", "property": "refractive index and optical absorption", "method": {"name": "r²SCAN by independent particles, moved to HSE06's gap, without excitons, local fields, phonons or spin–orbit coupling", "program": "dft", "known_error": "In our tests on 54 crystals with direct gaps over 1.2 eV, it missed the refractive index measured below the gap by 3% on average, while Abbe numbers were about a quarter too high, and absorption near the edge was often only half the measured."}, "notes": ["If p, d or f levels of W form a band edge, spin–orbit coupling mixes them, which can brighten a weak or forbidden transition, though not one that parity forbids.", "The onsets share the error of HSE06's gap. In our tests on 35 oxides of early transition metals to which it gave over 4 eV, HSE06's gap was always wider than the measured one, mostly an edge of absorption, by 1.0 eV on average.", "Coordinates of k are in the reciprocal axes of the conventional cell.", "The remaining notes are on the crystal's structure and ground state.", "In a wide-gap oxide of Ti, V, Nb, Ta, Mo or W, the gap in r²SCAN is typically 0 to 15% below the measured edge of absorption, by our tests."], "structure": {"cell": {"a": 10.282, "b": 5.933, "c": 5.962, "beta": 125.35}, "sites": [["Ba", "4i", 0.2498, 0, 0.7487], ["Ca", "2a", 0, 0, 0], ["W", "2d", 0, 0.5, 0.5], ["O", "4i", 0.272, 0, 0.2342], ["O", "8j", 0.0195, 0.2708, 0.2922]], "relaxed_in": "r²SCAN", "starting_structure": "a calculated one from the Materials Project"}, "values": {"refractive_index_at_long_wavelengths": 2.05, "electronic_permittivity": 4.2, "refractive_index_at_589_nm": 2.1, "birefringence_at_long_wavelengths": 0.007, "birefringence_at_589_nm": 0.007, "abbe_number": 28, "onset_of_direct_absorption_at_1_per_μm_eV": 4.73, "onset_above_band_gap_eV": 0.39, "onset_of_direct_absorption_at_10_per_μm_eV": 4.88, "direct_absorption_at_589_nm_per_μm": 0, "efficiency_of_an_ideal_solar_cell_0.5_μm_thick_by_direct_absorption_percent": 0.0}, "measured": ["The measured optical gap is 3.6 eV, at room temperature, from the onset of optical absorption, for the crystal whose published structure has space group I4/m (quoted by Berger and Neaton, Physical Review B, 2012).", "A measured optical gap includes the effect of vibrations, which usually narrow it, by as much as 1 eV in the widest gaps. The exciton's binding lowers it too, and only some calculations include that. It can lie above a calculated one where the gap is indirect or forbidden, or where it is read from a Tauc plot, which depends on the kind of transition that is assumed."], "ground_state": {"method": "r²SCAN", "program": "dft", "energy_above_hull_meV_per_atom": 0, "magnetic_order": "none"}, "notes_on_the_results": {"notes": ["Every transition is moved up by 1.00 eV, which makes the least direct gap 4.36 eV, as in HSE06. That is also its band gap, to within 0.02 eV.", "The transition across r²SCAN's least direct gap, at the zone-boundary point k = (1, 0, 0), is forbidden or nearly so: its Kane energy 2|p|²/m is under 0.01 eV. The first transition at that point whose mean Kane energy is 1 eV or more lies 0.51 eV higher.", "Direct absorption that is under 1 per μm, but can still matter in a thick piece, begins at the least direct gap of 4.36 eV.", "The polarisations' onsets lie close together: their spread, from where one reaches 1 per μm to where all do, is 0.01 eV.", "Up to 11 eV, the mean ε₂, smoothed, has peaks of 7.9 at 5.9 eV and 5.2 at 9.1 eV."]}, "run_times": {"this_property": ["HSE06 single point with band energies (10 atoms, 48 k-points, bands at 1 k-point): 13 s on 16 vCPUs (AMD EPYC).", "r²SCAN single point with independent-particle optics, 2 runs (10 atoms, 5×5×5 k-mesh): 12 s (1 k-point for the optics, 37 empty bands) and 7.8 min (52 empty bands) on 4 vCPUs (AMD EPYC).", "Together these used 35 vCPU-minutes."]}}